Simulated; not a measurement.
{"formula": "Rb2AgVS4", "space_group": "Fddd", "property": "the gap in a hybrid made for molecules, with unscreened exchange at long range", "method": {"name": "a long-range corrected hybrid, starting from the crystal as relaxed in r²SCAN+rVV10", "program": "dft", "settings": {"hybrid": "LC-wPBE"}, "run_in": "LC-ωPBE", "as_run": ["The DFT code calculated the crystal as relaxed in r²SCAN+rVV10, with no atom moved, in LC-ωPBE, which has no exact exchange at short range and 100% at long range, on PBE."], "in_general": "CAM-B3LYP (Yanai et al., 2004) and LC-ωPBE (Vydrov and Scuseria, 2006) lack a crystal's screening. Spin–orbit coupling and zero-point motion are left out. Allowing for those, in our tests CAM-B3LYP's gaps were 1 to 3 eV too wide in semiconductors and main-group oxides, and LC-ωPBE's 4 to 5, reaching 5 and 7 with partly filled d shells. CAM-B3LYP was within about 1 eV in alkali halides and alkaline-earth fluorides. The DFT code gives the levels and the moments. Our own scripts find the band edges, taking levels between the k-mesh's points from a like hybrid of shorter range."}, "notes": ["The DFT code calculated the crystal as relaxed in r²SCAN+rVV10, with no atom moved, in LC-ωPBE, which has no exact exchange at short range and 100% at long range, on PBE."], "structure": {"origin_choice": 2, "cell": {"a": 5.784, "b": 13.261, "c": 22.892}, "sites": [["Rb", "16g", 0.125, 0.125, 0.4439], ["Ag", "8a", 0.125, 0.125, 0.125], ["V", "8b", 0.125, 0.125, 0.625], ["S", "32h", 0.0796, 0.2773, 0.9309]], "relaxed_in": "r²SCAN+rVV10", "starting_structure": "a measured one from the Crystallography Open Database"}, "values": {"band_gap_by_LC-ωPBE_in_eV": 7.08}, "notes_on_the_results": {"notes": ["Band gap (LC-ωPBE): 7.08 eV, indirect, from a point near k = (0.49, 0, 0.01) to a point near k = (0, 0.67, 0). The least direct gap is 7.27 eV, at a point near k = (0.49, 0, 0.01). r²SCAN+rVV10's own gap is 1.57 eV, from a point near k = (0.49, 0, 0.01) to Γ, and its least direct gap is 1.68 eV. Here k is in the reciprocal axes of the conventional cell."]}, "run_times": {"this_calculation": ["LC-ωPBE single point (16 atoms, 30 k-points): 4.5 min on 16 vCPUs (Intel Xeon).", "The DFT code, double-range-separated hybrid single point with band energies (16 atoms, 30 k-points, bands at 4 k-points): 6.0 min on 16 vCPUs (Intel Xeon).", "Together these used 2.8 vCPU-hours."]}}